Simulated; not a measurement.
{"formula": "CuScO2", "space_group": "R-3m", "property": "shifts of the vibrations at Γ with pressure", "method": {"name": "harmonic modes at Γ, from force constants by perturbation theory in r²SCAN, in cells with 2% less and more volume, with the shape and atoms relaxed", "program": "The DFT code, with our own scripts for the modes and their slopes", "known_error": "In our tests on 14 insulators without moments, half of 62 measured slopes, all under 10 cm⁻¹ per GPa, were met within 0.4, and nine in ten within 1.1."}, "notes": ["A Grüneisen parameter is −d ln ν/d ln V, and a slope is that times the frequency over the bulk modulus, both at zero pressure and 0 K.", "In our tests, two codes' Grüneisen parameters differed by up to 0.15 for lines above 170 cm⁻¹, and mostly by up to 0.4 for those from 90 to 150, and none under 90 was compared. For a line near 90 cm⁻¹ that pressure softens fast, they were −5.9 and −4.4.", "Polar modes are taken at their transverse frequencies.", "The remaining notes are on the crystal's structure and ground state.", "r²SCAN binds monovalent Cu in oxides too weakly against divalent Cu and the metal, by about 0.1 eV for each Cu atom in our test against measurement. So it makes Cu₂O unstable against CuO and Cu, though the real one is stable.", "r²SCAN puts Cu's and Ag's filled d levels too high, so such a compound's gap is typically 0.8 to 1.5 eV too narrow, and can close."], "structure": {"cell": {"a": 3.216, "c": 17.031}, "sites": [["Cu", "3a", 0, 0, 0], ["Sc", "3b", 0, 0, 0.5], ["O", "6c", 0, 0, 0.107]], "relaxed_in": "r²SCAN", "starting_structure": "a measured one from the Crystallography Open Database"}, "values": {"highest_mode_slope_cm-1_per_GPa": 5.4, "highest_mode_gruneisen_parameter": 1.11, "least_gruneisen_parameter_of_modes_from_50_cm-1": -0.3, "modes": [{"frequency_cm-1": 138, "symmetry": "Eu", "allowed_in": "infrared", "gruneisen_parameter": -0.3, "slope_cm-1_per_GPa": -0.3, "kinetic_energy_and_motion": "Cu 53%, Sc 37%"}, {"frequency_cm-1": 344, "symmetry": "A2u", "allowed_in": "infrared", "gruneisen_parameter": 1.14, "slope_cm-1_per_GPa": 2.7, "kinetic_energy_and_motion": "Sc 64%, Cu 35%"}, {"frequency_cm-1": 354, "symmetry": "Eu", "allowed_in": "infrared", "gruneisen_parameter": 2.17, "slope_cm-1_per_GPa": 5.4, "kinetic_energy_and_motion": "O 68%, Sc 31%; bends CuO₂ groups"}, {"frequency_cm-1": 391, "symmetry": "Eg", "allowed_in": "Raman", "gruneisen_parameter": 1.29, "slope_cm-1_per_GPa": 3.5, "kinetic_energy_and_motion": "O 100%; turns CuO₂ groups"}, {"frequency_cm-1": 629, "symmetry": "A2u", "allowed_in": "infrared", "gruneisen_parameter": 1.44, "slope_cm-1_per_GPa": 6.3, "kinetic_energy_and_motion": "O 76%, Cu 20%; stretches Cu–O antisymmetrically"}, {"frequency_cm-1": 700, "symmetry": "A1g", "allowed_in": "Raman", "gruneisen_parameter": 1.11, "slope_cm-1_per_GPa": 5.4, "kinetic_energy_and_motion": "O 100%; stretches Cu–O symmetrically"}], "bulk_modulus_GPa": 143, "percent_change_of_axes_for_1_percent_of_volume": {"a": 0.44, "c": 0.13}}, "ground_state": {"method": "r²SCAN", "program": "dft", "energy_above_hull_meV_per_atom": 12, "magnetic_order": "none"}, "notes_on_the_results": {"notes": ["A separate calculation of its harmonic spectrum, by frozen waves, found no imaginary mode at its own wavevectors."]}, "run_times": {"this_property": ["r²SCAN relaxation in a fixed cell, 5 runs (4 atoms, 864 k-points): from 6 s (1 step) to 9 s (3 steps) on 4 vCPUs (AMD EPYC), summing to 38 s.", "r²SCAN DFPT Γ-point phonons with their ground state, 3 runs (4 atoms, 338 k-points): 14 to 15 s each on 4 vCPUs (AMD EPYC), summing to 43 s.", "Together these used 5.4 vCPU-minutes."]}}